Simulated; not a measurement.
{"formula": "Zr2OsPtBi2", "space_group": "I-42d", "property": "orbital make-up of the electronic states", "method": {"name": "r²SCAN, with Löwdin's projections of the states", "program": "our DFT code", "known_error": "In our tests on 61 crystals, our DFT code and VASP agreed within 0.05 eV on a centre and 1 point on a share nine times in ten, but another choice of orbitals often changes a share by 10 to 60% of itself, and typically moves a centre by 0.1 eV, or by 0.3 for an early metal's d and 0.7 for a metal's p."}, "notes": ["Our DFT code projects the states on free atoms' orbitals, made orthogonal by Löwdin's method, and our own script averages over energy, so counts and shares are approximate.", "A shell's centre is the mean energy of the middle 80% of its filled states, over all its element's atoms, and its marks are the means around their 10% and 90% points. Its count includes its share of the bonds, so a formally empty shell has one too.", "Energies are from the valence-band top, and states are counted down to −12 eV, or −17 for Zr 4d, Bi 6s and Bi 6p. A shell may have gaps between its marks, so its centre is a mean and needn't be a level. Weight in a distant band can pull a mark far out, and the centre too.", "The shares of the highest filled and the lowest empty state are means over any states that are degenerate with them. Those within 0.3 eV can differ, since a flatter band nearby can outweigh that state.", "These states are calculated without spin–orbit coupling, which would split Bi 6p, Os 5d and Pt 5d.", "The remaining notes are on the crystal's structure and ground state.", "Without spin–orbit coupling, the gap in r²SCAN of a compound of Pb, Bi or Po can be far wider than the real one, as it is in PbTe and Bi₂Te₃."], "caution": "Some of these results are doubtful; see the notes after them.", "structure": {"cell": {"a": 6.478, "c": 12.929}, "sites": [["Zr", "8d", 0.2459, 0.25, 0.125], ["Os", "4a", 0, 0, 0], ["Pt", "4b", 0, 0, 0.5], ["Bi", "8d", 0.7566, 0.25, 0.125]], "relaxed_in": "r²SCAN", "starting_structure": "a calculated one from the Open Quantum Materials Database"}, "values": {"filled_shells": {"Zr 4d": {"electrons_per_atom": 3.0, "centre_eV": -2.01, "lower_mark_eV": -5.5, "upper_mark_eV": -0.3}, "Os 5d": {"electrons_per_atom": 7.3, "centre_eV": -1.86, "lower_mark_eV": -3.8, "upper_mark_eV": -0.5}, "Pt 5d": {"electrons_per_atom": 9.0, "centre_eV": -3.82, "lower_mark_eV": -4.9, "upper_mark_eV": -2.4}, "Bi 6s": {"electrons_per_atom": 1.6, "centre_eV": -11.54, "lower_mark_eV": -12.0, "upper_mark_eV": -7.7}, "Bi 6p": {"electrons_per_atom": 3.5, "centre_eV": -3.38, "lower_mark_eV": -5.5, "upper_mark_eV": -0.7}}, "shares_within_0.3_eV_of_the_valence_band_top_percent": {"Zr 4d": 46, "Os 5d": 29, "Bi 6p": 15, "Pt 5d": 2, "the rest": 8}, "shares_within_0.3_eV_of_the_conduction_band_bottom_percent": {"Bi 6s": 37, "Zr 4d": 14, "Bi 6p": 2, "Os 5d": 2, "Pt 5d": 1, "the rest": 45}, "shares_of_the_highest_filled_state_percent": {"Os 5d": 43, "Zr 4d": 29, "Bi 6p": 15, "Pt 5d": 4, "the rest": 9}, "shares_of_the_lowest_empty_state_percent": {"Bi 6s": 46, "Bi 6p": 1, "the rest": 53}}, "ground_state": {"method": "r²SCAN", "program": "our DFT code", "energy_above_hull_meV_per_atom": 0, "magnetic_order": "none"}, "notes_on_the_results": {"notes": ["At the conduction-band bottom the band is so light that few k-points lie near it, so the shares within 0.3 eV of it may be off by 10 points.", "The rest of the states lies in shells that aren't named, such as most elements' outer s, or in no orbital, as between the atoms. At the conduction-band bottom it is so large that the named shells are a poor description. Most metals' empty p shells aren't projected on, so their neighbours' counts and shares take in part of that weight."]}, "run_times": {"this_property": ["Our DFT code, r²SCAN single point with density of states (12 atoms, 5×5×5 k-mesh, 10×10×10 k-mesh for the density of states): 32 s on 16 vCPUs (AMD EPYC)."]}}